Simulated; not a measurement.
{"formula": "La3TaO7", "space_group": "Cmcm", "property": "thermal expansion", "method": {"name": "harmonic phonons by finite displacements in r²SCAN", "program": "Our DFT code for the forces and phonopy 4.13 for the interpolation, with our own scripts for the force constants and sums", "known_error": "In our tests of r²SCAN, 11 of 136 crystals with a measured structure had an imaginary mode, and in 7 crystals whose lowest mode was at 20i to 73i cm⁻¹, VASP's lay within 9 cm⁻¹ of it."}, "notes": ["Wavevectors q are in the reciprocal axes of the conventional cell.", "The values leave out spin–orbit coupling.", "The remaining notes are on the crystal's structure and ground state.", "In a wide-gap oxide of Ti, V, Nb, Ta, Mo or W, the gap in r²SCAN is typically 0 to 15% below the measured edge of absorption, by our tests."], "caution": "Some of these results are doubtful; see the notes after them.", "structure": {"cell": {"a": 11.198, "b": 7.58, "c": 7.778}, "sites": [["La", "4a", 0, 0, 0], ["La", "8g", 0.2269, 0.2982, 0.25], ["Ta", "4b", 0, 0.5, 0], ["O", "4c", 0, 0.4375, 0.25], ["O", "8g", 0.1301, 0.0246, 0.25], ["O", "16h", 0.1242, 0.315, 0.533]], "relaxed_in": "r²SCAN", "starting_structure": "a calculated one from the Materials Project"}, "values": {"mean_linear_expansion_at_300_K_1e-6_per_K": null}, "ground_state": {"method": "r²SCAN", "program": "our DFT code", "energy_above_hull_meV_per_atom": 0, "magnetic_order": "none"}, "notes_on_the_results": {"notes": ["No expansion was calculated, since the quasi-harmonic approximation needs every phonon to be real.", "There are imaginary modes at 4 of the 6 wavevectors that were calculated. The lowest calculated mode is 42i cm⁻¹ at the zone-boundary point q = (1, 0, 0). It has 82% of its kinetic energy on La and 17% on O, and moves the atoms mostly along b. La moves furthest. So the crystal would distort at 0 K, unless zero-point motion prevents it. Heat can make such a structure stable, which harmonic phonons can't show.", "The remaining notes are on the crystal's structure and ground state.", "Learned potentials relaxed some other structures of this formula and put them higher, and DFT didn't calculate them, so one may still be lower."]}, "run_times": {"this_property": ["Our DFT code, r²SCAN single point (22 atoms, 48 k-points): 30 s on 4 vCPUs (Intel Xeon).", "Our DFT code, r²SCAN single point, 90 runs: from 15 s (22 atoms, 48 k-points) to 83 s (44 atoms, 24 k-points) on 16 vCPUs, summing to 65 min.", "Our DFT code, r²SCAN DFPT permittivity and Born charges with their ground state (22 atoms, 36 k-points, 192-point k-mesh for the field's response in a reduced basis): 6.3 min on 16 vCPUs (Intel Xeon).", "phonopy, phonon spectrum and thermal properties from given force constants (22 atoms): 5 s on 4 vCPUs (AMD EPYC).", "phonopy, phonon density of states from given force constants (22 atoms): 3 s on 4 vCPUs (AMD EPYC).", "Together these used 19 vCPU-hours."]}}